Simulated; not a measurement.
{"material": "amorphous SiO₂/largely crystalline HfO₂ with an oxide layer of 75% Nb and 25% Th", "family": "dipole layers between amorphous silica and largely crystalline hafnia", "design": {"dopant": "Nb", "codopant": "Th", "share": 25}, "added_cations_1e14_per_cm2": {"Nb": 5.44, "Th": 1.81}, "method": "Learned potentials made this structure. NEP89 quenched the two films, and PET-MAD relaxed them, and then, with every mass set to 25 u, melted the middle of the stack at 5000 K, held it at 3200 K for 4.5 ps, cooled it to 1400 K in 9 ps and then to 100 K, and relaxed it. r²SCAN at 500 eV (PAW, Γ point, dipole correction) then relaxed it for up to 12 steps, towards 0.12 eV/Å. Atoms tagged 0 stayed where the potentials put them, and those tagged 2 moved as one body. The undoped stacks' and crystalline oxides' values were calculated beforehand in the DFT code, with the same PAW files. A threshold shift is the vacuum step of a blank, which is the same stack with a layer of HfO₂, less this stack's.", "check_against_measurements": "This method missed its check: for six elements, differences between mean shifts were 0.32 V off, where 0.25 was allowed and predicting no change gives 0.44. That supports a large change's direction, and not its size. The other quantities are unchecked. No measured shift was compared for Nb. No measured shift was compared for Th.", "limits": "There is no silicon channel, gate metal or fixed charge, and the layer was put at the interface by hand. The potentials have no explicit long-range electrostatics. PET-MAD's energies favour large dipoles more than r²SCAN's do, so it probably exaggerates differences between layers. The slab's free faces can set its gap. The melt's height is fixed by an assumed volume for each oxide, which the added thickness mostly repeats.", "note": "This is one small glass. Its step scatters from glass to glass by 0.6 to 1.2 V, depending on the layer, so only the mean of many is a prediction. A state's shares are as the DFT code divides it among the atoms, and another division would give other shares.", "zero_of_the_shifts": "The blank only adds HfO₂ to HfO₂, which should shift nothing, yet its vacuum step lies 0.26 ± 0.05 V from that of the stack with no layer, for an unknown cause. So the zero of these shifts is unsure by about that much, and those from the blank were mostly more negative than the measured ones. This layer's mean shift is negative from the blank and positive from the stack with no layer, so the calculation doesn't show which way it moves a threshold.", "threshold_shift_of_all_cells_V": {"mean": -0.131, "standard_error": 0.058, "cells": 126, "mean_from_the_stack_with_no_layer": 0.15}, "r2SCAN": {"vacuum_step_hafnia_less_silica_eV": -0.283, "slab_gap_eV": 3.13, "highest_filled_state_shares": {"O": 0.95, "Si": 0.0, "Hf": 0.05, "Nb": 0.0, "Th": 0.0}, "lowest_empty_state_shares": {"O": 0.32, "Si": 0.03, "Hf": 0.0, "Nb": 0.64, "Th": 0.0}, "threshold_shift_V": -0.716, "largest_force_left_eV_per_angstrom": 0.074, "dopants": {"Nb": {"effective_coordination_number": 4.38, "oxygen_bond_angstrom": 1.902, "share_of_its_oxygens_on_Si": 0.35, "share_of_its_oxygens_on_Hf": 0.42}, "Th": {"effective_coordination_number": 6.8, "oxygen_bond_angstrom": 2.405, "share_of_its_oxygens_on_Si": 0.12, "share_of_its_oxygens_on_Hf": 0.65}}, "Si_O_Si_bridges": 43, "oxygens_on_one_Si": 10, "O_O_bonds": 0}, "structure_from_the_learned_potentials": {"cell_angstrom": [10.5, 10.5, 30.0], "elements": "O O Si Si Si Si O Si O O O Si O O O O O O O O Si Si Si Si O O O O O O O Si O O O O O O Si O Si O O O Si Si Si Si O O Si Si Si O O O Si O O O O O O Si Si Si O O O O O O Hf O O O Hf O Hf O O Hf Hf O Hf O O O O Hf O Hf Hf O O O O O O O O O O O O O O O O Hf O O Hf Hf O Hf O O O O Hf Hf Hf O Hf Hf Hf Hf O O O O O O Hf O O O O Hf Hf O O Hf Nb O Nb O Nb O O O O Nb O O Th O O O Nb O O Th O O O Nb O O O", "tags": "010000111110011101010010010000100010011011011011111011111011000100110000112111222221222122211122112221212111111212222112121212211211222112112121111111111111111111111111111", "positions_angstrom": [[1.488, 1.186, 7.105], [3.441, 1.445, 9.945], [5.208, 3.607, 6.449], [2.001, 6.512, 8.67], [0.108, 1.765, 7.8], [2.524, 10.424, 6.879], [9.123, 1.49, 11.547], [7.883, 1.433, 12.612], [2.592, 3.364, 11.459], [3.322, 1.065, 12.589], [7.412, 2.896, 13.121], [10.142, 4.735, 8.099], [2.964, 9.984, 8.398], [8.548, 7.119, 9.852], [4.832, 9.792, 10.476], [8.304, 0.391, 13.791], [0.076, 7.246, 5.306], [6.487, 6.866, 12.923], [6.92, 10.474, 6.318], [5.589, 9.297, 12.985], [5.449, 0.636, 6.652], [6.545, 5.991, 6.591], [3.748, 4.528, 11.602], [3.738, 6.014, 6.314], [5.057, 3.62, 8.066], [6.849, 4.665, 10.258], [7.717, 6.801, 5.835], [5.443, 2.107, 5.972], [2.614, 6.814, 5.481], [1.752, 9.341, 5.947], [2.147, 7.156, 10.134], [5.653, 4.68, 9.129], [9.348, 0.839, 7.29], [1.266, 7.563, 7.674], [7.288, 8.991, 11.025], [9.539, 5.99, 7.279], [3.376, 6.123, 7.899], [2.818, 8.574, 12.255], [8.258, 5.528, 10.323], [9.103, 8.836, 6.42], [6.055, 9.876, 11.558], [0.12, 1.603, 9.396], [10.342, 3.314, 7.319], [9.773, 9.661, 10.37], [7.986, 6.258, 13.249], [9.23, 7.217, 6.235], [2.636, 1.761, 11.299], [5.781, 7.971, 13.905], [4.375, 4.856, 10.146], [9.213, 4.58, 9.418], [10.23, 0.71, 10.695], [4.172, 0.146, 9.277], [2.195, 7.139, 11.752], [8.557, 5.541, 11.924], [9.025, 7.415, 13.729], [0.761, 7.075, 12.493], [0.082, 7.874, 13.752], [7.96, 9.428, 8.515], [1.214, 0.842, 11.473], [6.58, 0.883, 11.776], [6.523, 4.466, 6.023], [3.907, 4.44, 5.886], [3.986, 0.092, 6.132], [8.429, 8.76, 9.92], [1.427, 7.761, 6.057], [8.323, 10.082, 7.088], [9.174, 9.678, 16.635], [3.083, 5.874, 12.193], [5.176, 6.732, 6.124], [1.083, 5.178, 8.71], [6.45, 5.825, 8.241], [5.37, 0.556, 8.271], [7.427, 1.348, 20.547], [2.426, 2.001, 19.482], [7.584, 4.051, 22.872], [8.051, 1.644, 16.307], [6.161, 1.776, 17.039], [9.319, 5.525, 21.008], [7.585, 7.831, 24.251], [0.589, 6.585, 22.67], [4.084, 4.056, 22.882], [5.835, 5.167, 23.155], [4.082, 7.834, 24.257], [0.543, 8.046, 18.001], [5.835, 10.423, 23.164], [0.584, 4.055, 22.881], [9.334, 1.286, 24.644], [4.412, 5.201, 18.823], [2.333, 1.29, 24.651], [4.084, 2.586, 24.275], [5.834, 1.288, 24.642], [0.869, 6.756, 20.453], [5.838, 9.308, 19.156], [4.336, 2.464, 17.633], [2.334, 8.983, 24.688], [2.334, 3.735, 24.694], [0.77, 7.63, 15.186], [0.498, 5.641, 18.819], [9.331, 3.731, 24.693], [0.587, 9.309, 22.872], [4.077, 1.337, 22.688], [5.177, 10.489, 16.484], [2.333, 6.54, 24.635], [4.132, 10.42, 18.999], [7.583, 1.333, 22.686], [5.506, 2.51, 20.426], [9.686, 8.011, 20.375], [5.844, 5.332, 21.079], [7.605, 5.219, 14.479], [6.121, 4.155, 19.475], [7.903, 3.126, 19.832], [4.072, 6.585, 22.671], [9.653, 9.255, 18.6], [0.586, 7.833, 24.256], [5.836, 8.978, 24.683], [2.334, 10.428, 23.169], [7.584, 9.305, 22.865], [2.564, 7.724, 20.114], [9.879, 3.434, 17.454], [4.082, 9.31, 22.872], [0.688, 1.258, 20.514], [0.584, 2.586, 24.276], [3.949, 1.178, 20.517], [9.335, 6.536, 24.623], [9.537, 4.288, 19.278], [9.334, 5.166, 23.155], [2.334, 5.173, 23.16], [4.019, 6.469, 20.522], [5.868, 10.496, 21.009], [5.837, 3.732, 24.694], [7.723, 8.494, 18.931], [2.304, 0.145, 21.166], [5.832, 6.538, 24.622], [0.586, 1.338, 22.689], [7.584, 2.584, 24.272], [2.359, 5.376, 21.083], [9.222, 0.382, 20.843], [9.333, 8.976, 24.681], [9.958, 2.444, 14.517], [7.834, 7.027, 20.536], [9.336, 10.422, 23.164], [5.747, 7.786, 20.454], [7.582, 6.579, 22.668], [3.829, 4.393, 16.989], [4.371, 8.816, 16.245], [0.484, 0.248, 18.787], [2.273, 10.079, 13.242], [2.275, 3.146, 16.335], [9.286, 0.64, 15.464], [7.605, 5.685, 19.045], [0.414, 5.056, 15.429], [5.131, 5.009, 15.546], [2.952, 10.196, 14.849], [0.705, 6.572, 16.796], [5.653, 2.407, 15.098], [9.196, 6.397, 16.856], [2.476, 0.883, 17.434], [4.295, 7.787, 14.585], [0.065, 3.069, 20.321], [2.813, 9.066, 17.072], [0.356, 3.29, 15.891], [5.309, 7.901, 17.641], [6.506, 3.832, 17.472], [7.123, 6.29, 16.72], [0.405, 9.497, 13.499], [0.587, 1.055, 16.178], [2.464, 5.901, 16.921], [6.068, 3.851, 14.124], [6.918, 0.635, 18.68], [6.661, 8.033, 15.266], [4.834, 4.039, 12.709]]}, "structure_after_r2SCAN": {"cell_angstrom": [10.5, 10.5, 30.0], "elements": "O O Si Si Si Si O Si O O O Si O O O O O O O O Si Si Si Si O O O O O O O Si O O O O O O Si O Si O O O Si Si Si Si O O Si Si Si O O O Si O O O O O O Si Si Si O O O O O O Hf O O O Hf O Hf O O Hf Hf O Hf O O O O Hf O Hf Hf O O O O O O O O O O O O O O O O Hf O O Hf Hf O Hf O O O O Hf Hf Hf O Hf Hf Hf Hf O O O O O O Hf O O O O Hf Hf O O Hf Nb O Nb O Nb O O O O Nb O O Th O O O Nb O O Th O O O Nb O O O", "tags": "010000111110011101010010010000100010011011011011111011111011000100110000112111222221222122211122112221212111111212222112121212211211222112112121111111111111111111111111111", "positions_angstrom": [[1.488, 1.186, 7.105], [3.45, 1.4, 10.018], [5.208, 3.607, 6.449], [2.001, 6.512, 8.67], [0.108, 1.765, 7.8], [2.524, 10.424, 6.879], [9.041, 1.39, 11.408], [7.865, 1.258, 12.539], [2.542, 3.331, 11.447], [3.222, 1.043, 12.675], [7.476, 2.716, 13.113], [10.142, 4.735, 8.099], [2.964, 9.984, 8.398], [8.568, 7.072, 9.83], [4.82, 9.701, 10.414], [8.291, 0.098, 13.582], [0.076, 7.246, 5.306], [6.55, 6.69, 12.754], [6.92, 10.474, 6.318], [5.58, 9.108, 12.898], [5.449, 0.636, 6.652], [6.545, 5.991, 6.591], [3.727, 4.471, 11.581], [3.738, 6.014, 6.314], [5.057, 3.62, 8.066], [6.85, 4.645, 10.243], [7.717, 6.801, 5.835], [5.443, 2.107, 5.972], [2.614, 6.814, 5.481], [1.752, 9.341, 5.947], [2.163, 7.152, 10.123], [5.653, 4.68, 9.129], [9.348, 0.839, 7.29], [1.266, 7.563, 7.674], [7.306, 8.938, 10.984], [9.539, 5.99, 7.279], [3.376, 6.123, 7.899], [2.724, 8.562, 12.244], [8.274, 5.482, 10.305], [9.103, 8.836, 6.42], [6.033, 9.771, 11.509], [0.153, 1.571, 9.382], [10.342, 3.314, 7.319], [9.82, 9.585, 10.313], [8.006, 6.058, 13.197], [9.23, 7.217, 6.235], [2.594, 1.719, 11.348], [5.787, 7.739, 13.744], [4.366, 4.828, 10.133], [9.199, 4.53, 9.382], [10.222, 0.648, 10.646], [4.172, 0.146, 9.277], [2.182, 7.093, 11.741], [8.656, 5.405, 11.874], [9.025, 7.198, 13.751], [0.724, 6.974, 12.413], [0.08, 7.65, 13.757], [7.96, 9.428, 8.515], [1.171, 0.781, 11.47], [6.502, 0.793, 11.735], [6.523, 4.466, 6.023], [3.907, 4.44, 5.886], [3.986, 0.092, 6.132], [8.451, 8.716, 9.896], [1.427, 7.761, 6.057], [8.323, 10.082, 7.088], [9.282, 9.236, 16.445], [3.092, 5.837, 12.164], [5.176, 6.732, 6.124], [1.083, 5.178, 8.71], [6.45, 5.825, 8.241], [5.37, 0.556, 8.271], [7.522, 0.834, 20.314], [2.523, 1.502, 19.315], [7.682, 3.505, 22.642], [8.105, 1.156, 16.057], [6.232, 1.3, 16.808], [9.408, 4.984, 20.778], [7.683, 7.286, 24.02], [0.687, 6.039, 22.439], [4.182, 3.511, 22.651], [5.933, 4.621, 22.925], [4.181, 7.289, 24.026], [0.604, 7.547, 17.938], [5.933, 9.877, 22.933], [0.683, 3.51, 22.651], [9.432, 0.74, 24.413], [4.5, 4.696, 18.64], [2.432, 0.745, 24.421], [4.182, 2.041, 24.044], [5.933, 0.742, 24.411], [0.948, 6.268, 20.225], [5.932, 8.807, 18.968], [4.417, 1.969, 17.508], [2.433, 8.437, 24.457], [2.432, 3.189, 24.464], [0.86, 7.262, 15.098], [0.591, 5.122, 18.61], [9.429, 3.185, 24.462], [0.685, 8.764, 22.641], [4.175, 0.792, 22.458], [5.168, 10.053, 16.286], [2.431, 5.994, 24.404], [4.226, 9.893, 18.796], [7.681, 0.787, 22.456], [5.625, 1.98, 20.245], [9.704, 7.496, 20.194], [5.961, 4.813, 20.849], [7.58, 5.007, 14.38], [6.205, 3.614, 19.256], [7.991, 2.597, 19.58], [4.17, 6.04, 22.44], [9.704, 8.795, 18.441], [0.684, 7.287, 24.026], [5.935, 8.433, 24.452], [2.433, 9.883, 22.938], [7.683, 8.76, 22.634], [2.658, 7.222, 19.92], [9.941, 2.955, 17.202], [4.181, 8.764, 22.641], [0.795, 0.73, 20.29], [0.682, 2.04, 24.045], [4.049, 0.658, 20.308], [9.434, 5.99, 24.393], [9.627, 3.761, 19.047], [9.432, 4.621, 22.925], [2.432, 4.627, 22.93], [4.1, 5.958, 20.311], [5.978, 9.965, 20.786], [5.936, 3.187, 24.463], [7.777, 7.882, 18.584], [2.408, -0.394, 20.937], [5.931, 5.993, 24.391], [0.684, 0.792, 22.458], [7.682, 2.038, 24.041], [2.446, 4.867, 20.844], [9.311, -0.188, 20.535], [9.431, 8.43, 24.451], [10.106, 1.976, 14.253], [7.903, 6.47, 20.331], [9.434, 9.877, 22.934], [5.858, 7.274, 20.255], [7.681, 6.034, 22.437], [3.916, 3.907, 16.836], [4.41, 8.349, 16.077], [0.611, -0.256, 18.553], [2.151, 10.028, 13.258], [2.362, 2.677, 16.146], [9.391, 0.174, 15.232], [7.698, 5.142, 18.816], [0.534, 4.625, 15.257], [5.189, 4.717, 15.46], [2.959, 9.956, 14.791], [0.801, 6.115, 16.662], [5.574, 2.093, 14.926], [9.319, 5.954, 16.67], [2.562, 0.41, 17.24], [4.287, 7.454, 14.348], [0.136, 2.527, 20.082], [2.829, 8.566, 16.857], [0.456, 2.846, 15.661], [5.316, 7.416, 17.484], [6.546, 3.325, 17.246], [7.221, 6.014, 16.64], [0.307, 9.305, 13.626], [0.644, 0.636, 15.984], [2.557, 5.414, 16.775], [6.043, 3.594, 14.052], [7.014, 0.107, 18.451], [6.603, 7.77, 15.146], [4.827, 3.903, 12.63]]}, "run_times": ["melt and quench of 2 cells with the learned potential PET-MAD, 64 runs (171 atoms): 2,318 to 5,538 s each on 4 vCPUs (AMD EPYC, Intel Xeon).", "r²SCAN relaxation, 128 runs (171 atoms): 137 to 704 s each on 16 vCPUs (AMD EPYC, Intel Xeon).", "HSE06 single point, 4 runs (171 atoms): 494 to 1,164 s each on 16 vCPUs (AMD EPYC, Intel Xeon)."]}